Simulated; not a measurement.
{"formula": "RhAl", "space_group": "Pm-3m", "property": "relaxed structure and ground state", "method": {"name": "MS2", "program": "VASP 6.6.1", "in_general": "The crystal is relaxed with density functional theory in VASP, a plane-wave PAW code, using MS2, a meta-GGA functional, with spin. DFT starts from a learned potential's guess (PET-MAD or PET-OMat) where that lies near the starting structure, and from the starting structure too where the guess goes far. A few collinear magnetic orders are tried wherever a moment survives, and the relaxation keeps the starting symmetry unless such an order lowers it. All this is at 0 K, for perfectly ordered crystals, without zero-point energy, spin–orbit coupling, a Hubbard U or long-range dispersion forces. VASP gives the energies, forces and stresses, and our own optimiser moves the atoms and the cell, with the stress corrected for the finite cutoff. In our tests, runs on one structure settled in states up to 0.17 eV per atom apart, and volumes were up to 8% too small."}, "structure": {"cell": {"a": 2.974}, "sites": [["Rh", "1a", 0, 0, 0], ["Al", "1b", 0.5, 0.5, 0.5]], "relaxed_in": "MS2", "starting_structure": "a calculated one from the Materials Project", "before_relaxation": {"space_group": "Pm-3m", "cell": {"a": 2.977}, "sites": [["Rh", "1a", 0, 0, 0], ["Al", "1b", 0.5, 0.5, 0.5]]}}, "values": {"volume_Å3_per_atom": 13.15, "density_g_per_cm3": 8.2, "formation_energy_eV_per_atom": -1.119, "band_gap_eV": 0.0, "magnetic_order": "none"}, "notes_on_the_results": {"notes": ["Relaxed RhAl: space group Pm-3m, 2 atoms in the primitive cell, 13.15 Å³ per atom, 8.20 g/cm³", "Neighbours: Rh has 8 Al at 2.58 Å and 6 Rh at 2.97 Å. Al has 8 Rh at 2.58 Å and 6 Al at 2.97 Å.", "Formation energy: −1.119 eV per atom, from fcc Rh (space group Fm-3m) and fcc Al (space group Fm-3m).", "Magnetism: no moments. No lower state came from starting with parallel spins.", "Band gap (MS2): none, so it is a metal. The density of states at the Fermi level, averaged over about 0.1 eV, is 0.21 per eV per atom."]}, "run_times": {"this_calculation": ["VASP, MS2 single point, 3 runs (2 atoms, light settings): from 16 s (1,458 k-points) to 29 s (256 k-points, spin-polarised) on 4 vCPUs (AMD EPYC), summing to 70 s.", "The learned potential PET-OMat, finite-difference Hessian to precondition DFT's relaxation, 2 runs (2 atoms): 9 to 14 s each on 4 vCPUs.", "VASP, MS2 relaxation, 2 runs (2 atoms, 3 steps): 54 s (2,048 k-points) and 75 s (4,394 k-points) on 4 vCPUs (AMD EPYC).", "VASP, MS2 single point with band energies (2 atoms, 13×13×13 k-mesh, bands at 146 k-points): 49 s on 4 vCPUs (AMD EPYC).", "Together these used 18 vCPU-minutes."]}}